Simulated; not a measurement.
{"formula": "Fr2YInBr6", "space_group": "Fm-3m", "property": "spin–orbit splittings at the band edges", "method": {"name": "r²SCAN with spin–orbit coupling", "program": "dft", "known_error": "In our tests on 11 semiconductors with no atom heavier than tellurium, r²SCAN's split-off energies were typically 5% under the measured ones (in Carrier and Wei, arXiv:cond-mat/0403409), while its gaps are usually too narrow, and its spin splittings have had only one test against measurement (Sakano et al., arXiv:1205.3005)."}, "notes": ["The bands, and so the gap, were made self-consistent with spin–orbit coupling, with no atom moved.", "The crystal has an inversion, which with time reversal keeps every level twofold, so no band's spins are split.", "The remaining notes are on the crystal's structure and ground state.", "Nearly all the compounds of Fr from which the hull is built are copies of like elements' compounds, so a missing competing phase is likelier than usual.", "The gap of a halide in r²SCAN+rVV10 is typically 25 to 35% too narrow, by our tests."], "structure": {"cell": {"a": 11.731}, "sites": [["Fr", "8c", 0.25, 0.25, 0.25], ["Y", "4a", 0, 0, 0], ["In", "4b", 0.5, 0.5, 0.5], ["Br", "24e", 0.2362, 0, 0]], "relaxed_in": "r²SCAN+rVV10", "starting_structure": "a guess, made by putting other elements into another crystal's structure, with its cell estimated from like compounds, by learned potentials and a fit to DFT's volumes"}, "values": {"r²SCAN_gap_without_the_coupling_eV": 3.01, "r²SCAN_gap_with_the_coupling_eV": 2.98, "valence_top_at": "L", "conduction_bottom_at": "L", "valence_spin_splitting_meV": 0, "valence_spin_splitting_coefficient_α_eV_Å": 0, "conduction_spin_splitting_meV": 0, "conduction_spin_splitting_coefficient_α_eV_Å": 0}, "ground_state": {"method": "r²SCAN+rVV10", "program": "dft", "energy_above_hull_meV_per_atom": 34, "magnetic_order": "none"}, "notes_on_the_results": {"notes": ["Without the coupling, the conduction edge at L has three levels within 285 meV. With it, the second pair of levels there lies 286 meV higher than the first, and the third 317 meV higher. The closest fit to one threefold level has a split-off energy of 56 meV. That doesn't count as a value, since the fit misses one of the levels by 8.2 meV.", "Without the coupling, the valence edge isn't a threefold level that lies clear of the other bands, so it gets no split-off energy."]}, "run_times": {"this_property": ["r²SCAN single point, 2 runs (10 atoms): 13 s (3×3×3 k-mesh) and 19 s (5×5×5 k-mesh) on 4 vCPUs (Intel Xeon).", "r²SCAN single point with band energies, 2 runs (10 atoms, 3×3×3 k-mesh): 25 s (bands at 12 k-points) and 33 s (bands at 22 k-points) on 4 vCPUs (Intel Xeon).", "r²SCAN+SOC single point with band energies (10 atoms, 3×3×3 k-mesh, with a search for the band edges over many further k-points): 60 s on 16 vCPUs (Intel Xeon).", "Together these used 22 vCPU-minutes."]}}